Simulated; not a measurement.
{"formula": "Ba2InN", "space_group": "Cmcm", "property": "orbital make-up of the electronic states", "method": {"name": "r²SCAN+rVV10, with Löwdin's projections of the states", "program": "our DFT code", "known_error": "In our tests on 61 crystals, our DFT code and VASP agreed within 0.05 eV on a centre and 1 point on a share nine times in ten, but another choice of orbitals often changes a share by 10 to 60% of itself, and typically moves a centre by 0.1 eV, or by 0.3 for an early metal's d and 0.7 for a metal's p."}, "notes": ["Our DFT code projects the states on free atoms' orbitals, made orthogonal by Löwdin's method, and our own script averages over energy, so counts and shares are approximate.", "A shell's centre is the mean energy of the middle 80% of its filled states, over all its element's atoms, and its marks are the means around their 10% and 90% points. Its count includes its share of the bonds, so a formally empty shell has one too.", "What a shell has below the lowest energy that is counted, as in the 2s bands of N, O and F, is left out, so its count can be short.", "Energies are from the Fermi level, and states are counted down to −12 eV, or −17 for Ba 5p and In 5s. A shell may have gaps between its marks, so its centre is a mean and needn't be a level. Weight in a distant band can pull a mark far out, and the centre too.", "Densities of states are of both spins, and are converged to about 5%, except beside narrow peaks and in dips. Those at the Fermi level are averaged over about 0.1 eV, so beside a steep edge they take in its tail.", "The rest of the states lies in shells that aren't named, such as most elements' outer s, or in no orbital, as between the atoms. Most metals' empty p shells aren't projected on, so their neighbours' counts and shares take in part of that weight.", "The empty d shell of Ba is projected on for the shares, and not for the counts.", "The d shell of Ba is wide enough to take in part of the neighbours' states, so its weight at the Fermi level can be too high.", "These states are calculated without spin–orbit coupling, which would split Ba 5p and In 5p."], "structure": {"cell": {"a": 3.784, "b": 22.007, "c": 5.667}, "sites": [["Ba", "4c", 0, 0.1141, 0.25], ["Ba", "4c", 0, 0.285, 0.25], ["In", "4c", 0, 0.465, 0.25], ["N", "4c", 0, 0.6987, 0.25]], "relaxed_in": "r²SCAN+rVV10", "starting_structure": "a calculated one from the Alexandria database"}, "values": {"filled_shells": {"Ba 5p": {"electrons_per_atom": 5.9, "centre_eV": -12.97, "lower_mark_eV": -14.1, "upper_mark_eV": -11.7}, "In 5s": {"electrons_per_atom": 1.5, "centre_eV": -4.9, "lower_mark_eV": -6.4, "upper_mark_eV": -2.8}, "In 5p": {"electrons_per_atom": 2.2, "centre_eV": -1.21, "lower_mark_eV": -4.6, "upper_mark_eV": -0.2}, "N 2p": {"electrons_per_atom": 4.7, "centre_eV": -1.16, "lower_mark_eV": -1.8, "upper_mark_eV": -0.6}}, "states_at_the_fermi_level_per_eV_per_atom": 0.42, "mean_states_per_eV_per_atom_in_ranges_from_the_fermi_level": {"−1.5 to 0 eV": 1.07, "−0.3 to 0 eV": 0.61, "0 to 0.3 eV": 0.32, "0 to 1.5 eV": 0.33}, "shares_at_the_fermi_level_percent": {"In 5p": 55, "Ba 5d": 21, "N 2p": 16, "In 5s": 2, "the rest": 7}, "states_at_the_fermi_level_per_eV_per_atom_of_its_element": {"Ba 5d": 0.17, "In 5s": 0.026, "In 5p": 0.92, "N 2p": 0.27}}, "ground_state": {"method": "r²SCAN+rVV10", "program": "our DFT code", "energy_above_hull_meV_per_atom": 82, "magnetic_order": "none"}, "notes_on_the_results": {"notes": ["Within 1.5 eV of the Fermi level the density of states, per eV and atom and averaged over about 0.1 eV, is highest (1.83) at −1.10 eV. It stays above half of that from −1.53 to −0.73 eV, which reaches beyond those 1.5 eV. Within 1.5 eV of the Fermi level it is lowest (0.22) at +0.30 eV."]}, "run_times": {"this_property": ["Our DFT code, r²SCAN+rVV10 single point with density of states, 2 runs (8 atoms, 600 k-points, 3,888-point k-mesh for the density of states): 57 to 63 s each on 16 vCPUs (AMD EPYC).", "Of these, the runs added for the analysis of the shells (methods run: r²SCAN+rVV10) used 17 vCPU-minutes.", "Of these, the runs added for the analysis of the Fermi level (methods run: r²SCAN+rVV10) used 15 vCPU-minutes.", "A calculation may also rest on runs that weren't added for it."]}}